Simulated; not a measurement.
{"formula": "BaMgSi", "space_group": "P4/nmm", "property": "orbital make-up of the electronic states", "method": {"name": "r²SCAN, with Löwdin's projections of the states", "program": "our DFT code", "known_error": "In our tests on 61 crystals, our DFT code and VASP agreed within 0.05 eV on a centre and 1 point on a share nine times in ten, but another choice of orbitals often changes a share by 10 to 60% of itself, and typically moves a centre by 0.1 eV, or by 0.3 for an early metal's d and 0.7 for a metal's p."}, "notes": ["Our DFT code projects the states on free atoms' orbitals, made orthogonal by Löwdin's method, and our own script averages over energy, so counts and shares are approximate.", "A shell's centre is the mean energy of the middle 80% of its filled states, over all its element's atoms, and its marks are the means around their 10% and 90% points. Its count includes its share of the bonds, so a formally empty shell has one too.", "Energies are from the Fermi level, and states are counted down to −17 eV. A shell may have gaps between its marks, so its centre is a mean and needn't be a level. Weight in a distant band can pull a mark far out, and the centre too.", "Densities of states are of both spins, and are converged to about 5%, except beside narrow peaks and in dips. Those at the Fermi level are averaged over about 0.1 eV, so beside a steep edge they take in its tail.", "The rest of the states lies in shells that aren't named, such as most elements' outer s, or in no orbital, as between the atoms. Most metals' empty p shells aren't projected on, so their neighbours' counts and shares take in part of that weight.", "The empty d shell of Ba is projected on for the shares, and not for the counts.", "The d shell of Ba is wide enough to take in part of the neighbours' states, so its weight at the Fermi level can be too high.", "These states are calculated without spin–orbit coupling, which would split Ba 5p."], "caution": "The crystal's structure or ground state is in some doubt; see the notes after the results.", "values": {"filled_shells": {"Ba 5p": {"electrons_per_atom": 6.0, "centre_eV": -14.07, "lower_mark_eV": -14.3, "upper_mark_eV": -13.9}, "Si 3p": {"electrons_per_atom": 4.4, "centre_eV": -1.7, "lower_mark_eV": -3.3, "upper_mark_eV": -0.7}}, "states_at_the_fermi_level_per_eV_per_atom": 0.085, "mean_states_per_eV_per_atom_in_ranges_from_the_fermi_level": {"−1.5 to 0 eV": 0.63, "−0.3 to 0 eV": 0.089, "0 to 0.3 eV": 0.069, "0 to 1.5 eV": 0.45}, "shares_at_the_fermi_level_percent": {"Si 3p": 61, "Ba 5d": 32, "the rest": 7}, "states_at_the_fermi_level_per_eV_per_atom_of_its_element": {"Ba 5d": 0.08, "Si 3p": 0.15}}, "structure": {"origin_choice": 2, "cell": {"a": 4.65, "c": 7.872}, "sites": [["Ba", "2c", 0.25, 0.25, 0.3382], ["Mg", "2a", 0.75, 0.25, 0], ["Si", "2c", 0.25, 0.25, 0.7976]], "relaxed_in": "r²SCAN", "starting_structure": "a measured one from the Crystallography Open Database"}, "ground_state": {"method": "r²SCAN", "program": "our DFT code", "energy_above_hull_meV_per_atom": 0, "magnetic_order": "none"}, "notes_on_the_results": {"notes": ["Within 1.5 eV of the Fermi level the density of states, per eV and atom and averaged over about 0.1 eV, is highest (1.38) at −1.40 eV. It stays above half of that from −1.73 to −0.88 eV. Within 1.5 eV of the Fermi level it is lowest (0.068) at +0.20 eV.", "The remaining notes are on the crystal's structure and ground state.", "Learned potentials relaxed some other structures of this formula and put them higher, and DFT didn't calculate them, so one may still be lower."]}, "run_times": {"this_property": ["Our DFT code, r²SCAN single point with density of states, 2 runs (6 atoms, 320 k-points, 1,764-point k-mesh for the density of states): 13 s each on 4 vCPUs (AMD EPYC).", "Of these, the runs added for the analysis of the shells used 52 vCPU-seconds.", "Of these, the runs added for the analysis of the Fermi level used 52 vCPU-seconds."]}}